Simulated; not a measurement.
{"material": "PdTe₂ on Ge(001)", "family": "metallic compounds on silicon and germanium", "design": {"semiconductor": "Ge", "face": "(001)", "contact": "PdTe2"}, "name": "PdTe₂ on Ge(001)", "semiconductor": "Ge", "semiconductor_face": "(001)", "contact": "PdTe2", "contact_structure": "relaxed from COD 2004955", "contact_space_group": "P-3m1", "spin": "none, so any magnetic order is left out", "terminating_element": null, "segregated_element": null, "method": "Periodic cells of alternating semiconductor and contact, each with two interfaces and its own orientation of the contact, which takes the strain. The learned potential PET-MAD chose each cell's endings and arrangement. Our DFT code then relaxed all but the semiconductor's middle in r²SCAN (PAW, 480 eV). A barrier joins r²SCAN's Fermi level to the bulk's HSE06 band edges through the electrostatic potential in that middle, with spin–orbit coupling in the valence edge. It and the interface energy are means of the cell's two interfaces. The interface energy is against the bulk semiconductor and the strained contact, whose strain energy is the learned potential's, at the chemical potentials given, which are in the middle of any range that is left free, and against the pure element for any added atoms. That with no reservoir has each cell at the potentials that favour it least, of those that the two crystals allow. A relaxation has settled once its forces are under 0.12 eV/Å and the next step promises under 0.03 eV, or once they are under 0.35 eV/Å and two steps have gained under 0.03 eV.", "check_against_measurements": {"summary": "This method failed its comparison with measurements on such contacts. Against published barriers of 12 compound contacts on Si and Ge, half of them sputtered nitrides and most with one reading, it was 0.30 eV off (root mean square). The difference between two contacts was 0.36 eV off, which is worse than the 0.26 eV of predicting none, and had the right sign in only 7 of 18 pairs that differ by 0.2 eV or more. Three of the nitrides, including the worst miss, had an amorphous layer at the interface, which the calculation lacks, but it fails without them too. SiGe and interface energies are unchecked. So these values are this method's, and aren't known to be a real contact's.", "properties": {}}, "known_limit": "In the comparison with measurements, six of the seven contacts on Ge whose electron barriers were calculated under 0.35 eV measure 0.49 to 0.60 eV. So a low calculated electron barrier on Ge, or a high one for holes, is probably not a real contact's.", "notes": ["every interface is clean and at 0 K; the search lets the outer 3 to 4 Å of each crystal mix, which for a reactive metal can take up most or all of the contact, as that may be only 11 Å thick", "the search is short and can miss the lowest arrangement, and the barriers have no image lowering or band bending", "the k-mesh is shifted to leave out the zone's centre, so states at a band's very edge aren't sampled; a negative barrier means that the Fermi level lies in the band, and its size is rough", "VASP supplied the band edges' small steps from the k-mesh to the true extrema, and the spin–orbit shift"], "caution": "Some of these results are doubtful; see the notes after them.", "electron_barrier_eV": 0.49, "hole_barrier_eV": 0.17, "hse06_band_gap_eV": 0.65, "interface_energy_J_per_m2": 0.68, "interface_energy_with_no_reservoir_J_per_m2": 0.78, "values_are": "means over the cells", "cells_without_a_result": 0, "barrier_standard_error_eV": 0.1, "barrier_standard_error_is": "from these cells' scatter", "chemical_potentials_against_the_elements_eV": {"Ge": 0.0, "Pd": -0.51, "Te": -0.25}, "cells": [{"contact_face": "(10-11)", "contact_strains_percent": [3.9, 0.5], "area_angstrom2": 80.5, "formula": "Ge85Pd12Te27", "electron_barrier_eV": 0.25, "hole_barrier_eV": 0.4, "interface_energy_J_per_m2": 0.6, "rough_electron_barriers_at_the_semiconductors_upper_and_lower_faces_from_the_field_in_its_middle_eV": [0.34, 0.17], "k_mesh": [4, 4, 1], "largest_force_eV_per_angstrom": 0.057, "relaxation_settled": true, "thickest_mixed_layer_angstrom": 0.0, "contact_atoms": 39, "contact_atoms_over_3.6_angstrom_from_the_semiconductors": 29, "structure_from_the_learned_potential": {"lattice_angstrom": [[4.013, 8.027, 0.0], [-8.027, 4.013, 0.0], [-0.76, 3.541, 38.063]], "species": ["Te", "Te", "Te", "Pd", "Pd", "Pd", "Te", "Te", "Te", "Te", "Te", "Ge", "Ge", "Ge", "Ge", "Ge", "Ge", "Ge", "Ge", "Ge", "Ge", "Ge", "Ge", "Ge", "Ge", "Ge", "Ge", "Ge", "Ge", "Ge", "Ge", "Ge", "Ge", "Ge", "Ge", "Ge", "Ge", "Ge", "Ge", "Ge", "Ge", "Ge", "Ge", "Ge", "Ge", "Ge", "Ge", "Ge", "Ge", "Ge", "Ge", "Ge", "Ge", "Ge", "Ge", "Ge", "Ge", "Ge", "Ge", "Ge", "Ge", "Ge", "Ge", "Ge", "Ge", "Ge", "Ge", "Ge", "Ge", "Ge", "Ge", "Ge", "Ge", "Ge", "Ge", "Ge", "Ge", "Ge", "Ge", "Ge", "Ge", "Ge", "Ge", "Ge", "Ge", "Ge", "Ge", "Ge", "Ge", "Ge", "Ge", "Ge", "Ge", "Ge", "Ge", "Ge", "Te", "Te", "Te", "Te", "Pd", "Pd", "Pd", "Te", "Te", "Te", "Te", "Te", "Te", "Pd", "Pd", "Pd", "Te", "Te", "Te", "Te", "Te", "Te", "Pd", "Pd", "Pd", "Te", "Te", "Te"], "cartesian_positions_angstrom": [[-1.282, 6.819, -16.242], [-5.338, 5.737, -16.252], [2.672, 8.754, -16.116], [-2.013, 8.991, -14.752], [1.965, 4.037, -14.919], [-2.224, 2.885, -14.79], [0.096, 8.179, -13.172], [-4.088, 4.033, -13.162], [-4.018, 8.09, -13.16], [-0.123, 3.836, -13.254], [-3.953, 11.98, -12.997], [-0.057, 6.028, -11.534], [-3.96, 6.03, -11.4], [-3.985, 2.077, -11.379], [-4.025, 10.024, -11.311], [0.029, 1.957, -11.36], [1.924, 6.01, -10.014], [-1.969, 6.036, -9.982], [-5.977, 6.032, -9.975], [-1.979, 10.027, -9.954], [-1.987, 2.025, -9.958], [1.998, 4.026, -8.548], [-6.012, 4.021, -8.543], [1.996, 8.018, -8.56], [-1.99, 4.031, -8.538], [-1.985, 8.029, -8.529], [4.009, 8.025, -7.12], [-4.006, 4.022, -7.109], [-4.013, 8.037, -7.117], [0.007, 4.013, -7.098], [0.011, 8.029, -7.096], [0.003, 10.041, -5.68], [-4.014, 6.03, -5.685], [-4.012, 10.037, -5.684], [-0.002, 2.002, -5.683], [0.003, 6.02, -5.676], [2.007, 6.02, -4.257], [-2.007, 2.007, -4.257], [-2.007, 6.02, -4.257], [-2.007, 10.033, -4.257], [-6.02, 6.02, -4.257], [2.007, 8.027, -2.838], [-2.007, 4.013, -2.838], [-2.007, 8.027, -2.838], [-6.02, 4.013, -2.838], [-6.02, 8.027, -2.838], [-4.013, 8.027, -1.419], [0.0, 0.0, -1.419], [0.0, 4.013, -1.419], [0.0, 8.027, -1.419], [-4.013, 4.013, -1.419], [-4.013, 10.033, 0.0], [0.0, 2.007, 0.0], [0.0, 6.02, 0.0], [0.0, 10.033, 0.0], [-4.013, 6.02, 0.0], [-2.007, 6.02, 1.419], [-2.007, 10.033, 1.419], [-6.02, 6.02, 1.419], [2.007, 6.02, 1.419], [-2.007, 2.007, 1.419], [-2.007, 8.027, 2.838], [-6.02, 4.013, 2.838], [-6.02, 8.027, 2.838], [2.007, 8.027, 2.838], [-2.007, 4.013, 2.838], [0.0, 4.013, 4.257], [0.0, 8.027, 4.257], [-4.013, 4.013, 4.257], [-4.013, 8.027, 4.257], [0.0, 0.0, 4.257], [0.008, 6.023, 5.693], [-0.011, 10.031, 5.685], [-4.012, 6.014, 5.683], [-4.021, 10.031, 5.674], [-0.004, 2.011, 5.678], [-6.025, 6.011, 7.095], [-2.031, 10.008, 7.102], [2.022, 6.025, 7.121], [-2.008, 6.0, 7.116], [-2.012, 2.027, 7.102], [-6.054, 3.994, 8.512], [-6.009, 8.01, 8.532], [-2.065, 8.002, 8.548], [2.05, 8.059, 8.533], [-2.008, 4.007, 8.572], [-0.003, 8.018, 9.872], [-4.068, 4.087, 9.933], [0.033, 3.904, 9.974], [-8.01, 4.105, 10.011], [-4.054, 7.923, 10.029], [-0.052, 10.034, 11.229], [0.039, 6.006, 11.241], [-4.068, 10.044, 11.327], [0.331, 2.007, 11.573], [-4.309, 5.955, 11.545], [-2.037, 2.097, 12.871], [-1.991, 5.751, 12.844], [-2.029, 10.14, 13.008], [1.916, 5.992, 13.104], [-5.976, 6.239, 13.31], [1.243, 8.225, 14.582], [-2.685, 7.836, 14.268], [0.555, 3.2, 15.291], [-3.744, 2.302, 15.916], [-3.832, 9.356, 15.983], [-0.454, 7.009, 16.214], [-0.398, 0.635, 16.112], [-4.332, 6.109, 15.421], [-1.616, 2.533, 17.522], [-5.618, 7.803, 17.229], [-1.603, 9.214, 17.514], [1.483, 6.173, 18.389], [-6.426, 3.643, 18.607], [-2.424, 4.793, 18.653], [-3.524, 1.308, 19.255], [0.585, 2.702, 19.046], [-3.574, 8.094, 19.054], [-0.242, 5.132, 20.19], [-4.258, 10.439, 20.217], [-4.259, 3.724, 20.35], [-0.876, 0.684, 21.596], [-5.095, 5.935, 21.753], [-0.803, 7.628, 21.327]]}, "structure_relaxed_in_r2scan": {"lattice_angstrom": [[4.013, 8.027, 0.0], [-8.027, 4.013, 0.0], [-0.723, 3.521, 38.01]], "species": ["Te", "Te", "Te", "Pd", "Pd", "Pd", "Te", "Te", "Te", "Te", "Te", "Ge", "Ge", "Ge", "Ge", "Ge", "Ge", "Ge", "Ge", "Ge", "Ge", "Ge", "Ge", "Ge", "Ge", "Ge", "Ge", "Ge", "Ge", "Ge", "Ge", "Ge", "Ge", "Ge", "Ge", "Ge", "Ge", "Ge", "Ge", "Ge", "Ge", "Ge", "Ge", "Ge", "Ge", "Ge", "Ge", "Ge", "Ge", "Ge", "Ge", "Ge", "Ge", "Ge", "Ge", "Ge", "Ge", "Ge", "Ge", "Ge", "Ge", "Ge", "Ge", "Ge", "Ge", "Ge", "Ge", "Ge", "Ge", "Ge", "Ge", "Ge", "Ge", "Ge", "Ge", "Ge", "Ge", "Ge", "Ge", "Ge", "Ge", "Ge", "Ge", "Ge", "Ge", "Ge", "Ge", "Ge", "Ge", "Ge", "Ge", "Ge", "Ge", "Ge", "Ge", "Ge", "Te", "Te", "Te", "Te", "Pd", "Pd", "Pd", "Te", "Te", "Te", "Te", "Te", "Te", "Pd", "Pd", "Pd", "Te", "Te", "Te", "Te", "Te", "Te", "Pd", "Pd", "Pd", "Te", "Te", "Te"], "cartesian_positions_angstrom": [[-1.225, 6.854, -16.219], [-5.361, 5.717, -16.227], [2.67, 8.754, -16.092], [-1.999, 9.05, -14.766], [1.963, 4.054, -14.868], [-2.23, 2.928, -14.826], [0.051, 8.167, -13.141], [-4.088, 4.015, -13.132], [-4.012, 8.078, -13.149], [-0.129, 3.835, -13.246], [-3.986, 11.976, -12.992], [-0.046, 6.014, -11.473], [-3.976, 6.018, -11.354], [-3.987, 2.057, -11.357], [-4.032, 10.018, -11.304], [0.023, 1.957, -11.354], [1.937, 6.014, -9.973], [-1.973, 6.034, -9.94], [-5.993, 6.012, -9.947], [-1.99, 10.021, -9.943], [-1.987, 2.019, -9.941], [1.998, 4.014, -8.532], [-6.028, 4.008, -8.523], [2.002, 8.022, -8.538], [-1.99, 4.024, -8.524], [-1.993, 8.027, -8.514], [4.006, 8.024, -7.1], [-4.011, 4.015, -7.11], [-4.016, 8.034, -7.11], [0.006, 4.01, -7.093], [0.008, 8.025, -7.095], [0.003, 10.036, -5.68], [-4.014, 6.024, -5.686], [-4.016, 10.033, -5.679], [-0.0, 2.003, -5.677], [0.004, 6.018, -5.676], [2.007, 6.02, -4.257], [-2.007, 2.007, -4.257], [-2.007, 6.02, -4.257], [-2.007, 10.033, -4.257], [-6.02, 6.02, -4.257], [2.007, 8.027, -2.838], [-2.007, 4.013, -2.838], [-2.007, 8.027, -2.838], [-6.02, 4.013, -2.838], [-6.02, 8.027, -2.838], [-4.013, 8.027, -1.419], [0.0, 0.0, -1.419], [0.0, 4.013, -1.419], [0.0, 8.027, -1.419], [-4.013, 4.013, -1.419], [-4.013, 10.033, 0.0], [0.0, 2.007, 0.0], [0.0, 6.02, 0.0], [0.0, 10.033, 0.0], [-4.013, 6.02, 0.0], [-2.007, 6.02, 1.419], [-2.007, 10.033, 1.419], [-6.02, 6.02, 1.419], [2.007, 6.02, 1.419], [-2.007, 2.007, 1.419], [-2.007, 8.027, 2.838], [-6.02, 4.013, 2.838], [-6.02, 8.027, 2.838], [2.007, 8.027, 2.838], [-2.007, 4.013, 2.838], [0.0, 4.013, 4.257], [0.0, 8.027, 4.257], [-4.013, 4.013, 4.257], [-4.013, 8.027, 4.257], [0.0, 0.0, 4.257], [-0.0, 6.024, 5.692], [-0.012, 10.03, 5.684], [-4.018, 6.014, 5.678], [-4.025, 10.031, 5.675], [-0.007, 2.013, 5.678], [-6.027, 6.017, 7.095], [-2.03, 10.021, 7.1], [2.011, 6.022, 7.12], [-2.018, 6.011, 7.109], [-2.017, 2.033, 7.102], [-6.054, 4.0, 8.507], [-6.024, 8.017, 8.532], [-2.072, 8.013, 8.534], [2.039, 8.058, 8.52], [-2.024, 4.022, 8.56], [-0.011, 8.032, 9.861], [-4.074, 4.104, 9.94], [0.005, 3.915, 9.964], [-8.016, 4.122, 9.996], [-4.057, 7.943, 10.024], [-0.037, 10.041, 11.228], [0.028, 6.017, 11.23], [-4.073, 10.064, 11.311], [0.298, 2.026, 11.56], [-4.322, 5.988, 11.546], [-2.04, 2.082, 12.895], [-2.0, 5.757, 12.84], [-2.023, 10.132, 12.992], [1.924, 5.992, 13.074], [-6.014, 6.301, 13.293], [1.26, 8.205, 14.593], [-2.705, 7.842, 14.233], [0.523, 3.265, 15.365], [-3.726, 2.283, 15.912], [-3.798, 9.361, 15.976], [-0.427, 6.946, 16.183], [-0.34, 0.555, 16.079], [-4.384, 6.145, 15.39], [-1.556, 2.508, 17.448], [-5.608, 7.837, 17.235], [-1.599, 9.205, 17.502], [1.47, 6.182, 18.375], [-6.446, 3.65, 18.605], [-2.38, 4.807, 18.589], [-3.507, 1.321, 19.202], [0.625, 2.684, 19.018], [-3.556, 8.122, 19.042], [-0.234, 5.12, 20.166], [-4.24, 10.44, 20.237], [-4.222, 3.714, 20.302], [-0.864, 0.701, 21.603], [-5.075, 5.949, 21.664], [-0.74, 7.618, 21.336]]}}, {"contact_face": "(01-11)", "contact_strains_percent": [-1.4, -4.6], "area_angstrom2": 96.6, "formula": "Ge97Pd20Te39", "electron_barrier_eV": 0.7, "hole_barrier_eV": -0.05, "interface_energy_J_per_m2": 0.45, "k_mesh": [4, 2, 1], "largest_force_eV_per_angstrom": 0.062, "relaxation_settled": true, "thickest_mixed_layer_angstrom": 0.7, "contact_atoms": 59, "contact_atoms_over_3.6_angstrom_from_the_semiconductors": 39, "structure_from_the_learned_potential": {"lattice_angstrom": [[8.027, 0.0, 0.0], [0.0, 12.04, 0.0], [-4.007, -1.743, 38.274]], "species": ["Te", "Te", "Te", "Te", "Ge", "Te", "Te", "Pd", "Pd", "Pd", "Pd", "Te", "Te", "Te", "Te", "Te", "Ge", "Ge", "Ge", "Ge", "Ge", "Ge", "Ge", "Ge", "Ge", "Ge", "Ge", "Ge", "Ge", "Ge", "Ge", "Ge", "Ge", "Ge", "Ge", "Ge", "Ge", "Ge", "Ge", "Ge", "Ge", "Ge", "Ge", "Ge", "Ge", "Ge", "Ge", "Ge", "Ge", "Ge", "Ge", "Ge", "Ge", "Ge", "Ge", "Ge", "Ge", "Ge", "Ge", "Ge", "Ge", "Ge", "Ge", "Ge", "Ge", "Ge", "Ge", "Ge", "Ge", "Ge", "Ge", "Ge", "Ge", "Ge", "Ge", "Ge", "Ge", "Ge", "Ge", "Ge", "Ge", "Ge", "Ge", "Ge", "Ge", "Ge", "Ge", "Ge", "Ge", "Ge", "Ge", "Ge", "Ge", "Ge", "Ge", "Ge", "Ge", "Ge", "Ge", "Ge", "Ge", "Ge", "Ge", "Ge", "Ge", "Ge", "Ge", "Ge", "Ge", "Ge", "Ge", "Ge", "Te", "Te", "Te", "Te", "Pd", "Pd", "Pd", "Pd", "Te", "Te", "Te", "Te", "Te", "Te", "Pd", "Pd", "Pd", "Pd", "Te", "Te", "Te", "Te", "Te", "Te", "Te", "Te", "Te", "Te", "Pd", "Pd", "Pd", "Pd", "Te", "Te", "Te", "Te", "Te", "Te", "Te", "Te", "Pd", "Pd", "Pd", "Pd"], "cartesian_positions_angstrom": [[4.012, 8.234, -15.373], [8.02, 8.258, -15.336], [5.976, 2.251, -15.097], [2.048, 2.253, -15.099], [8.032, 3.574, -12.983], [4.016, 0.257, -12.352], [8.029, 0.279, -12.541], [4.016, 7.869, -12.486], [6.062, 2.03, -12.366], [1.973, 2.03, -12.37], [8.028, 7.986, -12.501], [1.948, 6.165, -12.291], [6.08, 6.163, -12.29], [2.081, 9.677, -12.393], [5.954, 9.677, -12.392], [4.016, 3.597, -11.712], [6.731, 2.025, -10.003], [1.31, 2.024, -10.007], [1.278, 6.045, -9.745], [6.76, 6.044, -9.743], [5.305, 10.029, -9.823], [2.731, 10.029, -9.821], [2.006, 0.058, -8.63], [6.031, 0.057, -8.63], [6.116, 3.969, -8.565], [1.923, 3.969, -8.567], [2.009, 8.052, -8.51], [6.026, 8.051, -8.511], [4.017, 4.013, -7.226], [4.018, 0.094, -7.165], [8.031, 11.975, -7.159], [4.017, 7.932, -7.082], [8.03, 8.125, -7.073], [8.033, 4.009, -7.02], [4.014, 2.057, -5.7], [4.014, 5.949, -5.676], [4.014, 10.046, -5.734], [0.001, 1.958, -5.683], [0.001, 6.062, -5.672], [0.001, 10.071, -5.636], [6.02, 10.033, -4.257], [6.02, 2.007, -4.257], [6.02, 6.02, -4.257], [2.007, 10.033, -4.257], [2.007, 2.007, -4.257], [2.007, 6.02, -4.257], [6.02, 12.04, -2.838], [6.02, 4.013, -2.838], [6.02, 8.027, -2.838], [2.007, 12.04, -2.838], [2.007, 4.013, -2.838], [2.007, 8.027, -2.838], [0.0, 8.027, -1.419], [0.0, 0.0, -1.419], [0.0, 4.013, -1.419], [4.013, 8.027, -1.419], [4.013, 0.0, -1.419], [4.013, 4.013, -1.419], [0.0, 10.033, 0.0], [0.0, 2.007, 0.0], [0.0, 6.02, 0.0], [4.013, 10.033, 0.0], [4.013, 2.007, 0.0], [4.013, 6.02, 0.0], [2.007, 6.02, 1.419], [2.007, 10.033, 1.419], [2.007, 2.007, 1.419], [6.02, 6.02, 1.419], [6.02, 10.033, 1.419], [6.02, 2.007, 1.419], [2.007, 8.027, 2.838], [2.007, 12.04, 2.838], [2.007, 4.013, 2.838], [6.02, 8.027, 2.838], [6.02, 12.04, 2.838], [6.02, 4.013, 2.838], [4.013, 4.013, 4.257], [4.013, 8.027, 4.257], [4.013, 0.0, 4.257], [8.027, 4.013, 4.257], [8.027, 8.027, 4.257], [8.027, 0.0, 4.257], [4.008, 6.012, 5.68], [4.007, 10.038, 5.68], [3.98, 2.008, 5.692], [8.025, 6.012, 5.68], [8.026, 10.038, 5.68], [8.052, 2.008, 5.692], [6.015, 2.011, 7.057], [6.016, 5.928, 7.092], [6.015, 10.099, 7.089], [2.002, 6.053, 7.114], [2.002, 9.999, 7.117], [2.001, 2.011, 7.19], [6.014, 8.009, 8.364], [1.998, 4.098, 8.582], [6.013, 3.91, 8.587], [1.999, 11.963, 8.578], [1.999, 8.023, 8.614], [6.014, 0.094, 8.555], [4.114, 7.997, 9.91], [7.91, 7.997, 9.912], [3.992, 3.958, 10.039], [0.004, 3.961, 10.043], [4.007, 0.06, 10.019], [-0.009, 0.06, 10.023], [4.729, 6.004, 11.238], [7.287, 6.006, 11.24], [4.735, 10.028, 11.152], [7.286, 10.027, 11.154], [0.697, 2.013, 11.45], [3.317, 2.01, 11.452], [4.023, 6.295, 13.813], [8.004, 6.295, 13.806], [4.019, 9.718, 13.673], [8.01, 9.719, 13.669], [2.002, 8.01, 13.78], [6.014, 8.025, 14.019], [3.966, 2.007, 13.859], [0.03, 2.008, 13.855], [6.018, 0.3, 14.103], [1.992, 0.241, 14.159], [6.016, 3.662, 13.604], [1.994, 3.799, 13.832], [2.002, 7.836, 16.741], [6.02, 7.837, 16.858], [2.005, 0.105, 16.867], [4.008, 6.119, 16.994], [6.015, 0.104, 16.83], [8.025, 6.114, 16.987], [4.019, 1.881, 16.625], [8.018, 1.888, 16.706], [6.013, 4.391, 17.141], [8.021, 10.382, 17.099], [2.005, 4.392, 17.136], [4.009, 10.382, 17.075], [2.018, 11.969, 19.567], [4.011, 5.918, 19.837], [6.01, 11.967, 19.54], [8.03, 5.919, 19.843], [4.013, 10.182, 19.788], [6.018, 4.148, 19.854], [8.025, 10.188, 19.803], [2.006, 4.148, 19.866], [8.028, 2.363, 19.924], [2.008, 8.424, 19.863], [4.01, 2.352, 20.001], [6.016, 8.424, 19.907], [4.014, 9.945, 22.558], [6.032, 3.894, 22.55], [8.031, 9.948, 22.544], [2.005, 3.892, 22.573], [6.024, 8.222, 22.736], [8.031, 2.203, 22.739], [2.008, 8.222, 22.703], [4.018, 2.166, 22.798]]}, "structure_relaxed_in_r2scan": {"lattice_angstrom": [[8.027, 0.0, 0.0], [0.0, 12.04, 0.0], [-4.008, -1.675, 38.139]], "species": ["Te", "Te", "Te", "Te", "Ge", "Te", "Te", "Pd", "Pd", "Pd", "Pd", "Te", "Te", "Te", "Te", "Te", "Ge", "Ge", "Ge", "Ge", "Ge", "Ge", "Ge", "Ge", "Ge", "Ge", "Ge", "Ge", "Ge", "Ge", "Ge", "Ge", "Ge", "Ge", "Ge", "Ge", "Ge", "Ge", "Ge", "Ge", "Ge", "Ge", "Ge", "Ge", "Ge", "Ge", "Ge", "Ge", "Ge", "Ge", "Ge", "Ge", "Ge", "Ge", "Ge", "Ge", "Ge", "Ge", "Ge", "Ge", "Ge", "Ge", "Ge", "Ge", "Ge", "Ge", "Ge", "Ge", "Ge", "Ge", "Ge", "Ge", "Ge", "Ge", "Ge", "Ge", "Ge", "Ge", "Ge", "Ge", "Ge", "Ge", "Ge", "Ge", "Ge", "Ge", "Ge", "Ge", "Ge", "Ge", "Ge", "Ge", "Ge", "Ge", "Ge", "Ge", "Ge", "Ge", "Ge", "Ge", "Ge", "Ge", "Ge", "Ge", "Ge", "Ge", "Ge", "Ge", "Ge", "Ge", "Ge", "Ge", "Te", "Te", "Te", "Te", "Pd", "Pd", "Pd", "Pd", "Te", "Te", "Te", "Te", "Te", "Te", "Pd", "Pd", "Pd", "Pd", "Te", "Te", "Te", "Te", "Te", "Te", "Te", "Te", "Te", "Te", "Pd", "Pd", "Pd", "Pd", "Te", "Te", "Te", "Te", "Te", "Te", "Te", "Te", "Pd", "Pd", "Pd", "Pd"], "cartesian_positions_angstrom": [[4.012, 8.164, -15.304], [8.02, 8.202, -15.296], [6.046, 2.109, -15.107], [1.974, 2.113, -15.118], [8.022, 3.524, -12.943], [4.007, 0.297, -12.193], [8.027, 0.196, -12.302], [4.018, 7.881, -12.414], [6.098, 1.98, -12.398], [1.926, 1.988, -12.402], [8.027, 8.026, -12.438], [1.93, 6.216, -12.25], [6.101, 6.207, -12.251], [2.073, 9.689, -12.365], [5.959, 9.692, -12.37], [4.017, 3.645, -12.522], [6.733, 2.03, -9.997], [1.294, 2.028, -10.0], [1.274, 6.051, -9.704], [6.749, 6.05, -9.704], [5.301, 10.044, -9.787], [2.726, 10.04, -9.784], [2.007, 0.077, -8.611], [6.02, 0.078, -8.61], [6.092, 3.964, -8.556], [1.935, 3.963, -8.56], [2.006, 8.058, -8.489], [6.021, 8.059, -8.492], [4.013, 4.022, -7.198], [4.013, 0.093, -7.146], [8.028, 11.976, -7.155], [4.014, 7.952, -7.066], [8.026, 8.128, -7.058], [8.028, 3.997, -7.03], [4.013, 2.054, -5.687], [4.014, 5.967, -5.669], [4.013, 10.059, -5.731], [0.0, 1.953, -5.685], [-0.0, 6.053, -5.684], [-0.0, 10.075, -5.629], [6.02, 10.033, -4.257], [6.02, 2.007, -4.257], [6.02, 6.02, -4.257], [2.007, 10.033, -4.257], [2.007, 2.007, -4.257], [2.007, 6.02, -4.257], [6.02, 12.04, -2.838], [6.02, 4.013, -2.838], [6.02, 8.027, -2.838], [2.007, 12.04, -2.838], [2.007, 4.013, -2.838], [2.007, 8.027, -2.838], [0.0, 8.027, -1.419], [0.0, 0.0, -1.419], [0.0, 4.013, -1.419], [4.013, 8.027, -1.419], [4.013, 0.0, -1.419], [4.013, 4.013, -1.419], [0.0, 10.033, 0.0], [0.0, 2.007, 0.0], [0.0, 6.02, 0.0], [4.013, 10.033, 0.0], [4.013, 2.007, 0.0], [4.013, 6.02, 0.0], [2.007, 6.02, 1.419], [2.007, 10.033, 1.419], [2.007, 2.007, 1.419], [6.02, 6.02, 1.419], [6.02, 10.033, 1.419], [6.02, 2.007, 1.419], [2.007, 8.027, 2.838], [2.007, 12.04, 2.838], [2.007, 4.013, 2.838], [6.02, 8.027, 2.838], [6.02, 12.04, 2.838], [6.02, 4.013, 2.838], [4.013, 4.013, 4.257], [4.013, 8.027, 4.257], [4.013, 0.0, 4.257], [8.027, 4.013, 4.257], [8.027, 8.027, 4.257], [8.027, 0.0, 4.257], [4.013, 6.012, 5.682], [4.009, 10.04, 5.683], [3.977, 2.006, 5.691], [8.023, 6.012, 5.682], [8.026, 10.04, 5.682], [8.06, 2.006, 5.69], [6.018, 2.006, 7.044], [6.018, 5.931, 7.104], [6.018, 10.092, 7.097], [2.005, 6.052, 7.108], [2.003, 10.014, 7.118], [2.005, 2.014, 7.194], [6.016, 8.012, 8.372], [2.003, 4.097, 8.57], [6.015, 3.904, 8.577], [2.001, 11.976, 8.585], [2.004, 8.03, 8.597], [6.018, 0.087, 8.548], [4.107, 8.007, 9.911], [7.926, 8.011, 9.91], [3.996, 3.95, 10.027], [0.008, 3.952, 10.025], [4.017, 0.063, 10.019], [-0.013, 0.065, 10.026], [4.741, 6.003, 11.206], [7.292, 6.007, 11.2], [4.74, 10.027, 11.156], [7.288, 10.027, 11.159], [0.687, 2.016, 11.441], [3.311, 2.009, 11.435], [4.024, 6.299, 13.767], [8.01, 6.3, 13.757], [4.02, 9.699, 13.675], [8.014, 9.696, 13.679], [2.005, 8.007, 13.722], [6.017, 8.017, 14.015], [3.957, 2.007, 13.858], [0.06, 2.004, 13.868], [6.013, 0.304, 14.108], [2.014, 0.233, 14.18], [6.021, 3.617, 13.496], [2.007, 3.813, 13.747], [2.002, 7.815, 16.734], [6.018, 7.824, 16.834], [2.001, 0.108, 16.869], [4.014, 6.113, 16.983], [6.02, 0.117, 16.826], [8.019, 6.117, 16.975], [4.013, 1.894, 16.621], [8.02, 1.896, 16.621], [6.02, 4.386, 17.148], [8.023, 10.384, 17.097], [2.0, 4.396, 17.134], [4.012, 10.386, 17.076], [2.003, 11.975, 19.567], [4.009, 5.92, 19.82], [6.016, 11.976, 19.539], [8.026, 5.933, 19.846], [4.01, 10.186, 19.748], [6.023, 4.153, 19.86], [8.023, 10.18, 19.767], [1.999, 4.155, 19.863], [8.028, 2.36, 20.097], [2.007, 8.418, 19.818], [4.006, 2.366, 19.899], [6.012, 8.416, 19.84], [4.012, 9.965, 22.479], [6.011, 3.931, 22.535], [8.027, 9.971, 22.514], [2.02, 3.936, 22.555], [6.032, 8.234, 22.681], [8.031, 2.185, 22.842], [1.994, 8.236, 22.648], [4.01, 2.188, 22.704]]}}, {"contact_face": "(10-11)", "contact_strains_percent": [-1.4, -4.6], "area_angstrom2": 96.6, "formula": "Ge112Pd16Te42", "electron_barrier_eV": 0.37, "hole_barrier_eV": 0.28, "interface_energy_J_per_m2": 0.8, "k_mesh": [4, 2, 1], "largest_force_eV_per_angstrom": 0.095, "relaxation_settled": true, "thickest_mixed_layer_angstrom": 3.6, "contact_atoms": 58, "contact_atoms_over_3.6_angstrom_from_the_semiconductors": 40, "structure_from_the_learned_potential": {"lattice_angstrom": [[8.027, 0.0, 0.0], [0.0, 12.04, 0.0], [-4.069, -3.018, 44.659]], "species": ["Te", "Te", "Te", "Te", "Te", "Pd", "Pd", "Pd", "Pd", "Ge", "Te", "Te", "Te", "Te", "Te", "Te", "Te", "Ge", "Te", "Ge", "Ge", "Ge", "Ge", "Ge", "Ge", "Ge", "Ge", "Ge", "Ge", "Ge", "Ge", "Ge", "Ge", "Ge", "Ge", "Ge", "Ge", "Ge", "Ge", "Ge", "Ge", "Ge", "Ge", "Ge", "Ge", "Ge", "Ge", "Ge", "Ge", "Ge", "Ge", "Ge", "Ge", "Ge", "Ge", "Ge", "Ge", "Ge", "Ge", "Ge", "Ge", "Ge", "Ge", "Ge", "Ge", "Ge", "Ge", "Ge", "Ge", "Ge", "Ge", "Ge", "Ge", "Ge", "Ge", "Ge", "Ge", "Ge", "Ge", "Ge", "Ge", "Ge", "Ge", "Ge", "Ge", "Ge", "Ge", "Ge", "Ge", "Ge", "Ge", "Ge", "Ge", "Ge", "Ge", "Ge", "Ge", "Ge", "Ge", "Ge", "Ge", "Ge", "Ge", "Ge", "Ge", "Ge", "Ge", "Ge", "Ge", "Ge", "Ge", "Ge", "Ge", "Ge", "Ge", "Ge", "Ge", "Ge", "Ge", "Ge", "Ge", "Ge", "Ge", "Ge", "Ge", "Te", "Ge", "Te", "Ge", "Te", "Ge", "Ge", "Te", "Te", "Te", "Te", "Te", "Te", "Pd", "Pd", "Pd", "Pd", "Te", "Te", "Te", "Te", "Te", "Te", "Te", "Te", "Pd", "Pd", "Pd", "Pd", "Te", "Te", "Te", "Te", "Te", "Te", "Te", "Te", "Pd", "Pd", "Pd", "Pd", "Te", "Te", "Te", "Te"], "cartesian_positions_angstrom": [[6.554, 1.743, -23.16], [2.021, 5.795, -18.338], [6.042, 5.836, -18.313], [7.999, 11.743, -19.058], [3.914, 11.632, -18.836], [8.028, 1.843, -17.385], [4.031, 2.02, -17.396], [5.999, 8.344, -16.912], [2.079, 8.358, -16.952], [2.839, 10.749, -16.533], [2.069, 1.224, -15.8], [5.974, 1.424, -15.664], [3.985, 7.37, -15.316], [8.092, 7.539, -15.345], [5.32, 10.651, -15.427], [2.032, 4.404, -14.375], [6.037, 4.514, -14.32], [3.482, 12.012, -13.168], [0.508, 12.013, -12.916], [3.306, 8.016, -12.787], [0.737, 8.016, -12.813], [4.012, 4.064, -12.68], [8.07, 4.096, -12.704], [3.978, 1.872, -11.53], [3.905, 10.1, -11.549], [3.955, 6.108, -11.336], [0.053, 2.033, -11.325], [0.083, 6.121, -11.33], [0.086, 9.933, -11.35], [5.953, 10.01, -10.113], [5.963, 1.971, -10.043], [6.027, 6.099, -10.003], [2.086, 2.044, -9.934], [2.066, 10.016, -9.899], [2.024, 6.012, -9.842], [6.012, 12.001, -8.609], [6.02, 4.026, -8.609], [6.016, 8.075, -8.553], [2.014, 0.013, -8.53], [2.026, 4.005, -8.462], [2.026, 8.032, -8.46], [8.012, -0.0, -7.138], [8.004, 4.003, -7.115], [4.028, -0.001, -7.124], [4.054, 4.011, -7.099], [8.016, 8.049, -7.1], [4.038, 8.037, -7.079], [4.027, 2.001, -5.684], [4.027, 6.02, -5.676], [4.019, 10.047, -5.676], [-0.012, 1.999, -5.688], [-0.01, 6.023, -5.691], [-0.004, 10.05, -5.681], [6.02, 10.033, -4.257], [6.02, 2.007, -4.257], [6.02, 6.02, -4.257], [2.007, 10.033, -4.257], [2.007, 2.007, -4.257], [2.007, 6.02, -4.257], [6.02, 12.04, -2.838], [6.02, 4.013, -2.838], [6.02, 8.027, -2.838], [2.007, 12.04, -2.838], [2.007, 4.013, -2.838], [2.007, 8.027, -2.838], [0.0, 8.027, -1.419], [0.0, 0.0, -1.419], [0.0, 4.013, -1.419], [4.013, 8.027, -1.419], [4.013, 0.0, -1.419], [4.013, 4.013, -1.419], [0.0, 10.033, 0.0], [0.0, 2.007, 0.0], [0.0, 6.02, 0.0], [4.013, 10.033, 0.0], [4.013, 2.007, 0.0], [4.013, 6.02, 0.0], [2.007, 6.02, 1.419], [2.007, 10.033, 1.419], [2.007, 2.007, 1.419], [6.02, 6.02, 1.419], [6.02, 10.033, 1.419], [6.02, 2.007, 1.419], [2.007, 8.027, 2.838], [2.007, 12.04, 2.838], [2.007, 4.013, 2.838], [6.02, 8.027, 2.838], [6.02, 12.04, 2.838], [6.02, 4.013, 2.838], [4.013, 4.013, 4.257], [4.013, 8.027, 4.257], [4.013, 0.0, 4.257], [8.027, 4.013, 4.257], [8.027, 8.027, 4.257], [8.027, 0.0, 4.257], [4.02, 6.023, 5.67], [4.012, 10.037, 5.68], [4.002, 1.999, 5.7], [8.013, 6.022, 5.669], [8.022, 10.037, 5.68], [8.032, 1.999, 5.7], [2.002, 6.024, 7.062], [6.016, 10.001, 7.101], [2.002, 10.062, 7.102], [6.016, 1.967, 7.117], [6.016, 6.034, 7.102], [2.003, 1.994, 7.166], [6.01, 4.01, 8.49], [2.001, 8.031, 8.466], [1.998, 4.06, 8.533], [6.016, 8.026, 8.567], [6.014, 11.978, 8.549], [2.002, 12.01, 8.631], [7.994, 4.119, 9.923], [4.025, 4.117, 9.924], [3.946, 8.033, 9.933], [0.056, 8.036, 9.938], [7.975, 11.946, 10.04], [4.052, 11.947, 10.041], [7.968, 2.053, 11.253], [4.041, 2.052, 11.259], [7.778, 6.094, 11.426], [4.25, 6.093, 11.423], [4.052, 9.921, 11.511], [7.976, 9.926, 11.521], [2.002, 5.566, 12.804], [6.01, 9.169, 12.86], [1.985, 1.879, 12.874], [2.005, 9.794, 12.928], [6.004, 2.331, 12.963], [6.014, 6.569, 13.309], [2.0, 7.72, 14.283], [6.008, 10.9, 14.865], [3.974, 4.674, 16.312], [8.042, 4.675, 16.311], [2.031, 11.262, 15.104], [4.075, 7.516, 15.866], [7.945, 7.522, 15.858], [4.026, 10.299, 16.544], [0.002, 10.295, 16.498], [1.992, 4.648, 18.099], [6.009, 4.667, 18.06], [2.02, 7.421, 19.036], [7.964, 1.483, 19.823], [3.982, 1.561, 19.746], [6.057, 7.419, 18.996], [1.993, 10.247, 18.255], [6.05, 10.217, 18.254], [4.015, 4.381, 19.79], [7.997, 4.369, 19.813], [5.932, 13.232, 21.592], [1.996, 13.359, 21.614], [8.047, 7.229, 20.819], [4.051, 7.247, 20.758], [5.29, 10.458, 21.623], [7.974, 9.631, 22.276], [5.98, 3.794, 22.768], [1.968, 3.808, 22.784], [3.98, 13.101, 23.406], [7.967, 12.9, 23.284], [5.979, 6.834, 22.563], [2.1, 6.992, 22.546], [7.986, 3.284, 24.537], [3.978, 3.429, 24.596], [2.028, 9.379, 23.927], [5.987, 9.294, 24.035], [5.953, 11.675, 25.69], [1.977, 11.631, 25.646], [8.031, 5.636, 25.885], [3.964, 5.796, 25.997]]}, "structure_relaxed_in_r2scan": {"lattice_angstrom": [[8.027, 0.0, 0.0], [0.0, 12.04, 0.0], [-4.054, -3.019, 44.661]], "species": ["Te", "Te", "Te", "Te", "Te", "Pd", "Pd", "Pd", "Pd", "Ge", "Te", "Te", "Te", "Te", "Te", "Te", "Te", "Ge", "Te", "Ge", "Ge", "Ge", "Ge", "Ge", "Ge", "Ge", "Ge", "Ge", "Ge", "Ge", "Ge", "Ge", "Ge", "Ge", "Ge", "Ge", "Ge", "Ge", "Ge", "Ge", "Ge", "Ge", "Ge", "Ge", "Ge", "Ge", "Ge", "Ge", "Ge", "Ge", "Ge", "Ge", "Ge", "Ge", "Ge", "Ge", "Ge", "Ge", "Ge", "Ge", "Ge", "Ge", "Ge", "Ge", "Ge", "Ge", "Ge", "Ge", "Ge", "Ge", "Ge", "Ge", "Ge", "Ge", "Ge", "Ge", "Ge", "Ge", "Ge", "Ge", "Ge", "Ge", "Ge", "Ge", "Ge", "Ge", "Ge", "Ge", "Ge", "Ge", "Ge", "Ge", "Ge", "Ge", "Ge", "Ge", "Ge", "Ge", "Ge", "Ge", "Ge", "Ge", "Ge", "Ge", "Ge", "Ge", "Ge", "Ge", "Ge", "Ge", "Ge", "Ge", "Ge", "Ge", "Ge", "Ge", "Ge", "Ge", "Ge", "Ge", "Ge", "Ge", "Ge", "Ge", "Ge", "Te", "Ge", "Te", "Ge", "Te", "Ge", "Ge", "Te", "Te", "Te", "Te", "Te", "Te", "Pd", "Pd", "Pd", "Pd", "Te", "Te", "Te", "Te", "Te", "Te", "Te", "Te", "Pd", "Pd", "Pd", "Pd", "Te", "Te", "Te", "Te", "Te", "Te", "Te", "Te", "Pd", "Pd", "Pd", "Pd", "Te", "Te", "Te", "Te"], "cartesian_positions_angstrom": [[6.584, 1.697, -23.16], [2.049, 5.782, -18.34], [6.024, 5.853, -18.285], [8.003, 11.698, -19.08], [3.885, 11.619, -18.888], [8.02, 1.844, -17.415], [4.043, 1.987, -17.432], [6.003, 8.335, -16.886], [2.106, 8.342, -16.934], [2.822, 10.763, -16.531], [2.06, 1.277, -15.821], [5.983, 1.436, -15.676], [3.983, 7.412, -15.262], [8.118, 7.592, -15.318], [5.364, 10.668, -15.457], [2.014, 4.407, -14.365], [6.032, 4.531, -14.301], [3.442, 12.01, -13.161], [0.469, 12.015, -12.926], [3.302, 8.018, -12.748], [0.754, 8.004, -12.783], [4.0, 4.048, -12.669], [8.061, 4.078, -12.689], [3.975, 1.855, -11.518], [3.904, 10.111, -11.536], [3.955, 6.091, -11.33], [0.044, 2.026, -11.309], [0.073, 6.101, -11.318], [0.084, 9.934, -11.348], [5.953, 10.008, -10.1], [5.958, 1.973, -10.024], [6.021, 6.095, -9.989], [2.08, 2.043, -9.934], [2.063, 10.018, -9.898], [2.019, 6.008, -9.834], [6.014, 12.002, -8.6], [6.021, 4.024, -8.61], [6.018, 8.072, -8.548], [2.013, 0.012, -8.529], [2.017, 4.002, -8.462], [2.02, 8.034, -8.464], [8.013, -0.004, -7.134], [7.999, 4.004, -7.114], [4.029, -0.005, -7.122], [4.051, 4.011, -7.104], [8.015, 8.044, -7.098], [4.036, 8.036, -7.084], [4.028, 2.0, -5.688], [4.028, 6.019, -5.68], [4.019, 10.042, -5.676], [-0.014, 1.999, -5.691], [-0.012, 6.02, -5.69], [-0.004, 10.045, -5.681], [6.02, 10.033, -4.257], [6.02, 2.007, -4.257], [6.02, 6.02, -4.257], [2.007, 10.033, -4.257], [2.007, 2.007, -4.257], [2.007, 6.02, -4.257], [6.02, 12.04, -2.838], [6.02, 4.013, -2.838], [6.02, 8.027, -2.838], [2.007, 12.04, -2.838], [2.007, 4.013, -2.838], [2.007, 8.027, -2.838], [0.0, 8.027, -1.419], [0.0, 0.0, -1.419], [0.0, 4.013, -1.419], [4.013, 8.027, -1.419], [4.013, 0.0, -1.419], [4.013, 4.013, -1.419], [0.0, 10.033, 0.0], [0.0, 2.007, 0.0], [0.0, 6.02, 0.0], [4.013, 10.033, 0.0], [4.013, 2.007, 0.0], [4.013, 6.02, 0.0], [2.007, 6.02, 1.419], [2.007, 10.033, 1.419], [2.007, 2.007, 1.419], [6.02, 6.02, 1.419], [6.02, 10.033, 1.419], [6.02, 2.007, 1.419], [2.007, 8.027, 2.838], [2.007, 12.04, 2.838], [2.007, 4.013, 2.838], [6.02, 8.027, 2.838], [6.02, 12.04, 2.838], [6.02, 4.013, 2.838], [4.013, 4.013, 4.257], [4.013, 8.027, 4.257], [4.013, 0.0, 4.257], [8.027, 4.013, 4.257], [8.027, 8.027, 4.257], [8.027, 0.0, 4.257], [4.018, 6.023, 5.669], [4.011, 10.037, 5.68], [4.001, 1.995, 5.699], [8.017, 6.023, 5.669], [8.025, 10.038, 5.68], [8.034, 1.995, 5.698], [2.003, 6.023, 7.066], [6.017, 10.006, 7.098], [2.004, 10.056, 7.105], [6.017, 1.964, 7.115], [6.017, 6.035, 7.099], [2.003, 1.989, 7.16], [6.015, 4.001, 8.478], [2.002, 8.029, 8.468], [2.002, 4.049, 8.521], [6.017, 8.028, 8.559], [6.016, 11.98, 8.549], [2.002, 12.01, 8.622], [8.0, 4.092, 9.91], [4.03, 4.089, 9.912], [3.953, 8.018, 9.927], [0.053, 8.022, 9.93], [7.983, 11.946, 10.037], [4.048, 11.946, 10.036], [7.974, 2.043, 11.26], [4.054, 2.041, 11.263], [7.757, 6.064, 11.386], [4.275, 6.062, 11.387], [4.064, 9.922, 11.497], [7.967, 9.925, 11.504], [2.002, 5.59, 12.783], [6.012, 9.158, 12.838], [2.0, 1.92, 12.888], [2.006, 9.795, 12.897], [6.016, 2.351, 12.978], [6.016, 6.539, 13.27], [2.002, 7.727, 14.271], [6.011, 10.875, 14.866], [3.972, 4.677, 16.308], [8.041, 4.671, 16.31], [2.018, 11.262, 15.088], [4.095, 7.504, 15.843], [7.93, 7.508, 15.835], [4.019, 10.309, 16.517], [0.001, 10.291, 16.484], [1.992, 4.625, 18.087], [6.008, 4.664, 18.051], [2.014, 7.475, 19.009], [7.979, 1.509, 19.923], [3.977, 1.594, 19.822], [6.025, 7.489, 18.995], [1.996, 10.258, 18.253], [6.036, 10.227, 18.246], [4.017, 4.431, 19.787], [7.997, 4.451, 19.812], [5.928, 13.278, 21.658], [2.003, 13.337, 21.661], [8.032, 7.238, 20.775], [4.025, 7.301, 20.742], [5.349, 10.585, 21.624], [7.994, 9.551, 22.276], [5.981, 3.8, 22.833], [2.001, 3.817, 22.818], [3.97, 13.115, 23.49], [7.976, 12.929, 23.339], [5.95, 6.882, 22.538], [2.077, 6.948, 22.518], [8.014, 3.287, 24.557], [3.986, 3.445, 24.656], [2.064, 9.319, 23.899], [5.957, 9.327, 24.0], [5.97, 11.638, 25.662], [1.992, 11.567, 25.587], [8.052, 5.626, 25.916], [3.998, 5.787, 26.044]]}}, {"contact_face": "(01-11)", "contact_strains_percent": [3.9, 0.5], "area_angstrom2": 80.5, "formula": "Ge83Pd14Te31", "electron_barrier_eV": 0.61, "hole_barrier_eV": 0.04, "interface_energy_J_per_m2": 0.87, "k_mesh": [4, 4, 1], "largest_force_eV_per_angstrom": 0.08, "relaxation_settled": true, "thickest_mixed_layer_angstrom": 2.1, "contact_atoms": 45, "contact_atoms_over_3.6_angstrom_from_the_semiconductors": 29, "structure_from_the_learned_potential": {"lattice_angstrom": [[4.013, 8.027, 0.0], [-8.027, 4.013, 0.0], [-0.696, 2.463, 39.845]], "species": ["Te", "Pd", "Pd", "Pd", "Te", "Te", "Te", "Te", "Te", "Te", "Pd", "Pd", "Pd", "Te", "Te", "Te", "Ge", "Ge", "Ge", "Ge", "Ge", "Ge", "Ge", "Ge", "Ge", "Ge", "Ge", "Ge", "Ge", "Ge", "Ge", "Ge", "Ge", "Ge", "Ge", "Ge", "Ge", "Ge", "Ge", "Ge", "Ge", "Ge", "Ge", "Ge", "Ge", "Ge", "Ge", "Ge", "Ge", "Ge", "Ge", "Ge", "Ge", "Ge", "Ge", "Ge", "Ge", "Ge", "Ge", "Ge", "Ge", "Ge", "Ge", "Ge", "Ge", "Ge", "Ge", "Ge", "Ge", "Ge", "Ge", "Ge", "Ge", "Ge", "Ge", "Ge", "Ge", "Ge", "Ge", "Ge", "Ge", "Ge", "Ge", "Ge", "Ge", "Ge", "Ge", "Ge", "Ge", "Ge", "Ge", "Ge", "Ge", "Ge", "Ge", "Ge", "Te", "Te", "Ge", "Pd", "Ge", "Pd", "Te", "Te", "Ge", "Te", "Te", "Te", "Pd", "Pd", "Pd", "Te", "Te", "Te", "Te", "Te", "Te", "Pd", "Pd", "Pd", "Te", "Te", "Te", "Te", "Te", "Te", "Te", "Te"], "cartesian_positions_angstrom": [[-0.079, 9.884, -22.379], [-1.334, 7.464, -17.0], [2.845, 8.941, -16.995], [-5.26, 6.224, -16.716], [0.168, 3.174, -16.435], [-3.784, 8.475, -16.446], [-2.327, 11.073, -14.336], [-2.27, 4.08, -14.122], [-1.29, 0.853, -14.214], [-1.237, 7.55, -14.196], [-3.744, 8.855, -13.862], [0.173, 9.943, -14.061], [0.203, 3.014, -13.735], [-5.0, 6.432, -13.681], [1.017, 5.683, -13.597], [-4.027, 10.233, -11.484], [-4.01, 2.676, -11.608], [-4.15, 5.277, -11.38], [0.041, 2.701, -11.282], [0.102, 5.224, -11.144], [-2.062, 5.972, -10.137], [-2.06, 2.15, -10.094], [-1.865, 10.095, -10.004], [-6.03, 5.997, -9.924], [2.005, 5.944, -9.772], [-1.977, 8.007, -8.67], [1.984, 8.125, -8.624], [-2.032, 4.062, -8.533], [-6.087, 4.011, -8.49], [-5.906, 7.946, -8.413], [-0.006, 8.029, -7.172], [3.946, 8.045, -7.106], [-4.042, 4.027, -7.097], [-3.894, 8.013, -7.079], [0.011, 4.017, -7.112], [-0.007, 10.026, -5.699], [-3.997, 6.014, -5.662], [-4.013, 10.042, -5.683], [-0.008, 2.019, -5.676], [0.006, 6.033, -5.699], [2.007, 6.02, -4.257], [-2.007, 2.007, -4.257], [-2.007, 6.02, -4.257], [-2.007, 10.033, -4.257], [-6.02, 6.02, -4.257], [2.007, 8.027, -2.838], [-2.007, 4.013, -2.838], [-2.007, 8.027, -2.838], [-6.02, 4.013, -2.838], [-6.02, 8.027, -2.838], [-4.013, 8.027, -1.419], [0.0, 0.0, -1.419], [0.0, 4.013, -1.419], [0.0, 8.027, -1.419], [-4.013, 4.013, -1.419], [-4.013, 10.033, 0.0], [0.0, 2.007, 0.0], [0.0, 6.02, 0.0], [0.0, 10.033, 0.0], [-4.013, 6.02, 0.0], [-2.007, 6.02, 1.419], [-2.007, 10.033, 1.419], [-6.02, 6.02, 1.419], [2.007, 6.02, 1.419], [-2.007, 2.007, 1.419], [-2.007, 8.027, 2.838], [-6.02, 4.013, 2.838], [-6.02, 8.027, 2.838], [2.007, 8.027, 2.838], [-2.007, 4.013, 2.838], [0.0, 4.013, 4.257], [0.0, 8.027, 4.257], [-4.013, 4.013, 4.257], [-4.013, 8.027, 4.257], [0.0, 0.0, 4.257], [0.01, 6.032, 5.67], [0.007, 10.039, 5.697], [-4.023, 6.014, 5.699], [-4.035, 10.023, 5.68], [-0.016, 2.0, 5.669], [-2.028, 10.015, 7.103], [-6.062, 5.99, 7.105], [1.994, 6.039, 7.122], [-1.981, 6.006, 7.104], [-1.991, 2.013, 7.132], [1.837, 4.002, 8.499], [-6.165, 3.979, 8.548], [-1.959, 8.009, 8.536], [-1.842, 4.024, 8.562], [2.094, 8.042, 8.576], [-3.998, 3.926, 9.708], [-4.107, 8.062, 9.738], [0.072, 7.994, 9.982], [-8.042, 4.198, 10.188], [0.018, 3.875, 10.235], [-4.415, 9.962, 11.247], [-4.344, 5.994, 11.36], [-3.81, 2.087, 11.52], [0.162, 6.061, 11.562], [0.111, 2.036, 11.828], [-2.11, 6.675, 12.728], [2.036, 5.885, 13.14], [-3.03, 9.193, 13.34], [-1.177, 0.539, 13.589], [1.331, 3.441, 13.515], [-2.784, 5.376, 14.901], [-6.906, 4.042, 15.402], [1.148, 6.135, 15.678], [-5.333, 6.268, 15.56], [-1.26, 7.112, 16.241], [-1.268, 0.767, 16.283], [0.277, 3.337, 16.019], [-3.675, 8.102, 16.784], [-3.835, 1.233, 16.896], [-5.512, 5.525, 19.827], [-1.358, 6.633, 19.223], [-1.287, 0.6, 18.942], [0.146, 2.7, 19.667], [-3.789, 7.753, 19.559], [-3.808, 1.251, 19.561], [-2.118, 4.074, 20.179], [1.768, 4.679, 19.015], [-6.337, 1.992, 20.125], [-4.419, 4.046, 23.079], [1.353, 6.338, 21.17], [0.696, 2.367, 22.694], [-3.586, 7.724, 22.316], [-3.464, 1.219, 22.242]]}, "structure_relaxed_in_r2scan": {"lattice_angstrom": [[4.013, 8.027, 0.0], [-8.027, 4.013, 0.0], [-0.838, 2.664, 39.813]], "species": ["Te", "Pd", "Pd", "Pd", "Te", "Te", "Te", "Te", "Te", "Te", "Pd", "Pd", "Pd", "Te", "Te", "Te", "Ge", "Ge", "Ge", "Ge", "Ge", "Ge", "Ge", "Ge", "Ge", "Ge", "Ge", "Ge", "Ge", "Ge", "Ge", "Ge", "Ge", "Ge", "Ge", "Ge", "Ge", "Ge", "Ge", "Ge", "Ge", "Ge", "Ge", "Ge", "Ge", "Ge", "Ge", "Ge", "Ge", "Ge", "Ge", "Ge", "Ge", "Ge", "Ge", "Ge", "Ge", "Ge", "Ge", "Ge", "Ge", "Ge", "Ge", "Ge", "Ge", "Ge", "Ge", "Ge", "Ge", "Ge", "Ge", "Ge", "Ge", "Ge", "Ge", "Ge", "Ge", "Ge", "Ge", "Ge", "Ge", "Ge", "Ge", "Ge", "Ge", "Ge", "Ge", "Ge", "Ge", "Ge", "Ge", "Ge", "Ge", "Ge", "Ge", "Ge", "Te", "Te", "Ge", "Pd", "Ge", "Pd", "Te", "Te", "Ge", "Te", "Te", "Te", "Pd", "Pd", "Pd", "Te", "Te", "Te", "Te", "Te", "Te", "Pd", "Pd", "Pd", "Te", "Te", "Te", "Te", "Te", "Te", "Te", "Te"], "cartesian_positions_angstrom": [[0.106, 9.669, -22.389], [-1.267, 7.495, -16.979], [2.798, 8.889, -16.969], [-5.214, 6.145, -16.754], [0.239, 3.031, -16.408], [-3.758, 8.43, -16.44], [-2.389, 11.071, -14.249], [-2.363, 4.218, -14.024], [-1.338, 0.916, -14.215], [-1.196, 7.55, -14.204], [-3.797, 8.823, -13.844], [0.131, 10.015, -14.03], [0.116, 3.087, -13.734], [-5.036, 6.384, -13.617], [1.049, 5.662, -13.557], [-4.047, 10.209, -11.451], [-4.024, 2.671, -11.541], [-4.154, 5.264, -11.32], [0.03, 2.736, -11.263], [0.094, 5.251, -11.081], [-2.076, 5.984, -10.1], [-2.051, 2.142, -10.064], [-1.876, 10.076, -9.96], [-6.05, 6.006, -9.91], [1.992, 5.966, -9.727], [-1.992, 7.998, -8.628], [1.99, 8.135, -8.584], [-2.034, 4.054, -8.511], [-6.101, 4.016, -8.48], [-5.927, 7.946, -8.398], [-0.009, 8.032, -7.15], [3.954, 8.041, -7.082], [-4.048, 4.033, -7.099], [-3.92, 8.017, -7.061], [-0.001, 4.015, -7.097], [-0.01, 10.034, -5.696], [-4.001, 6.015, -5.658], [-4.016, 10.04, -5.671], [-0.008, 2.017, -5.668], [0.006, 6.033, -5.692], [2.007, 6.02, -4.257], [-2.007, 2.007, -4.257], [-2.007, 6.02, -4.257], [-2.007, 10.033, -4.257], [-6.02, 6.02, -4.257], [2.007, 8.027, -2.838], [-2.007, 4.013, -2.838], [-2.007, 8.027, -2.838], [-6.02, 4.013, -2.838], [-6.02, 8.027, -2.838], [-4.013, 8.027, -1.419], [0.0, 0.0, -1.419], [0.0, 4.013, -1.419], [0.0, 8.027, -1.419], [-4.013, 4.013, -1.419], [-4.013, 10.033, 0.0], [0.0, 2.007, 0.0], [0.0, 6.02, 0.0], [0.0, 10.033, 0.0], [-4.013, 6.02, 0.0], [-2.007, 6.02, 1.419], [-2.007, 10.033, 1.419], [-6.02, 6.02, 1.419], [2.007, 6.02, 1.419], [-2.007, 2.007, 1.419], [-2.007, 8.027, 2.838], [-6.02, 4.013, 2.838], [-6.02, 8.027, 2.838], [2.007, 8.027, 2.838], [-2.007, 4.013, 2.838], [0.0, 4.013, 4.257], [0.0, 8.027, 4.257], [-4.013, 4.013, 4.257], [-4.013, 8.027, 4.257], [0.0, 0.0, 4.257], [0.009, 6.033, 5.664], [0.004, 10.04, 5.69], [-4.014, 6.017, 5.699], [-4.028, 10.025, 5.677], [-0.014, 2.0, 5.662], [-2.022, 10.032, 7.094], [-6.055, 6.004, 7.092], [1.994, 6.044, 7.106], [-1.973, 6.013, 7.1], [-1.995, 2.01, 7.114], [1.85, 4.014, 8.483], [-6.149, 4.0, 8.535], [-1.956, 8.025, 8.522], [-1.851, 4.02, 8.541], [2.085, 8.043, 8.558], [-3.991, 3.94, 9.705], [-4.092, 8.104, 9.719], [0.067, 7.991, 9.968], [-8.037, 4.222, 10.144], [0.019, 3.868, 10.184], [-4.379, 9.994, 11.242], [-4.32, 6.022, 11.339], [-3.782, 2.088, 11.513], [0.203, 6.029, 11.522], [0.062, 2.047, 11.78], [-2.074, 6.658, 12.686], [2.06, 5.855, 13.124], [-3.007, 9.164, 13.312], [-1.159, 0.494, 13.552], [1.327, 3.413, 13.48], [-2.783, 5.335, 14.823], [-6.89, 4.014, 15.372], [1.189, 6.091, 15.68], [-5.328, 6.237, 15.536], [-1.25, 7.041, 16.189], [-1.257, 0.749, 16.265], [0.279, 3.301, 15.987], [-3.655, 8.039, 16.772], [-3.822, 1.162, 16.871], [-5.358, 5.57, 19.81], [-1.346, 6.534, 19.118], [-1.208, 0.51, 18.906], [0.269, 2.596, 19.645], [-3.724, 7.765, 19.584], [-3.741, 1.223, 19.556], [-2.035, 3.784, 20.061], [1.827, 4.614, 19.051], [-6.268, 2.018, 20.098], [-4.625, 4.484, 23.079], [1.151, 6.438, 21.061], [0.562, 2.474, 22.72], [-3.632, 7.844, 22.388], [-3.596, 1.347, 22.281]]}}], "notes_on_the_results": {"notes": ["at electron barriers under 0.28 eV the Fermi level is inside r²SCAN's own conduction band, whose electrons may hold the barrier up", "at hole barriers under 0.02 eV the Fermi level is inside r²SCAN's own valence band, whose holes may hold the barrier up", "in 2 of its 4 cells the two crystals have mixed, so the interface isn't abrupt: the barrier there is that of the mixed layer found, and not of the contact's own crystal and face, and the interface energy includes the heat of that reaction, as far as this thin cell and short search let it go", "the search could add or remove atoms at the chemical potentials given, as if from a reservoir, and the interface energy includes what that gained; had the two crystals been their only source, with pure elements left over, the same cells would give 0.78 J/m², or less if those elements reacted in turn"]}, "run_times": ["structure search with the learned potential PET-MAD, 4 runs (124 to 170 atoms): 488 to 768 s each on 16 vCPUs (AMD EPYC, Intel Xeon).", "r²SCAN relaxation in our DFT code, 3 runs (124 to 156 atoms): 265 to 357 s each on 16 vCPUs (AMD EPYC, Intel Xeon).", "r²SCAN single point in our DFT code (124 atoms): 789 s on 60 vCPUs (Intel Xeon).", "r²SCAN single point in our DFT code, 3 runs (128 to 170 atoms): 136 to 192 s each on 60 vCPUs (AMD EPYC, Intel Xeon).", "r²SCAN relaxation in our DFT code (170 atoms): 153 s on 60 vCPUs (AMD EPYC)."]}